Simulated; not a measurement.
{"formula": "Hf2Co2Ga", "space_group": "P4/mbm", "property": "altermagnetism and spin splitting", "method": {"name": "r²SCAN", "program": "The DFT code and BoltzTraP2 26.3.1", "known_error": "Its classing of a given order agreed with a second analysis for all 137 antiferromagnets in our tests, and r²SCAN overstated the largest splitting by 40% in the one metal that we set against photoemission (Yang et al., arXiv:2405.12575)."}, "notes": ["These values belong to the calculated collinear order, which may well not be the real one, and another order would have others.", "The remaining notes are on the crystal's structure and ground state.", "r²SCAN puts the magnetic metals Cr, Fe and Co too low in energy beside many of their compounds, so one that has been made can seem unstable, most of all where that element is among its competing phases.", "r²SCAN can give a metal moments that are too large, or that the real one lacks, and can choose the wrong order."], "structure": {"cell": {"a": 6.929, "c": 3.297}, "sites": [["Hf", "4g", 0.1777, 0.6777, 0], ["Co", "4h", 0.3803, 0.8803, 0.5], ["Ga", "2b", 0, 0, 0.5]], "relaxed_in": "r²SCAN", "starting_structure": "a calculated one from the Alexandria database"}, "values": {"is_altermagnet": true, "largest_spin_moment_within_a_sphere_μB": 1.22, "wave_type": "d", "mean_splitting_in_the_top_1_eV_of_filled_states_eV": 0.062, "mean_splitting_in_the_bottom_1_eV_of_empty_states_eV": 0.075, "largest_splitting_in_those_filled_states_eV": 0.48, "largest_spin_polarisation_of_a_current_percent": 6, "is_clearly_below_other_sorts_of_order": null, "best_other_order_less_best_altermagnet_meV_per_magnetic_atom": 4.4}, "ground_state": {"method": "r²SCAN", "program": "dft", "energy_above_hull_meV_per_atom": 112, "magnetic_order": "antiferromagnetic"}, "notes_on_the_results": {"notes": ["In the calculated order, spins are parallel out to 3.30 Å, and opposed in all of the Co–Co pairs at 3.91 Å and in none at 4.05 Å. The real crystal's pattern can be another.", "It is an altermagnet, of d-wave type. No translation or inversion takes one spin's atoms to the other's, but a fourfold rotation does. So the two spins' bands are split, with a sign that changes across two surfaces through Γ. Of the orders that were searched, the best that isn't an altermagnet lies 4.4 meV per Co higher. That compares the best order of each sort on the structure and k-points of the search's rougher runs, and so leaves out what each gains by relaxing. An order that alternates from cell to cell is no altermagnet. For each of the 5 distinct ways to double the cell, the one that is most like this order was also run, with no atom moved from this order's own relaxed structure. The lowest of those, which alternates across the (100) planes, lies 6.1 meV per Co higher. The energy that is given for the best other order counts the lowest of the doubled cells too.", "The splittings leave out spin–orbit coupling, and are between each band and the same band of the other spin at its k-point. A mean splitting is over a mesh of 1,009 k-points that is skewed to keep off the planes where symmetry allows no splitting. The largest splitting found in the top 1 eV of the filled states is 0.48 eV, between −0.47 and +0.01 eV from the Fermi level, at a point near k = (0.24, 0.19, 0.41). Bands are paired in order of energy, which understates a splitting where they cross. By BoltzTraP2, at 300 K and with one relaxation time for both spins, a current is polarised by up to 6%, one way along [1 1 0] and the other way along [1 −1 0]. Here k is in the reciprocal axes of the conventional cell.", "The remaining notes are on the crystal's structure and ground state.", "Another structure of this formula, one from Alexandria in space group Immm, lies 34 meV per atom below the crystal."]}, "run_times": {"this_property": ["r²SCAN single point with band energies (10 atoms, 550 k-points, bands at 504 k-points, spin-polarised): 27 s on 16 vCPUs (AMD EPYC).", "BoltzTraP2, band interpolation and Boltzmann transport for one spin (10 atoms, 8 bands, 224 irreducible k-points): 3 s on 16 vCPUs (AMD EPYC).", "r²SCAN single point (10 atoms, 320 k-points, spin-polarised): 24 s on 4 vCPUs (AMD EPYC).", "r²SCAN single point, 5 runs (20 atoms, 160 k-points, spin-polarised): 16 to 53 s each on 16 vCPUs, summing to 2.4 min.", "Together these used 47 vCPU-minutes."]}}